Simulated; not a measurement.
{"formula": "AgVF5", "space_group": "C2/c", "property": "relaxed structure and formation energy", "method": {"name": "r²SCAN+U (U = 1 eV on V)", "program": "dft", "known_error": "On oxides and halides with a U in our tests, it missed measured formation enthalpies by 0.03 eV per atom and volumes by 1% on average. Its competing phases and elements may have used any of our builds. Put on one zero, their energies agreed within 0.13 meV per atom in nine of ten, but about one magnetic run in fifty ended in another state."}, "notes": ["A learned potential took the relaxation's first steps, and DFT finished it. No distortion of lower symmetry was looked for, except any that an order of spins or orbitals brings, so the crystal may be unstable against one.", "The hull is built from a list of measured and predicted phases of these elements, in the same method. Most of those were relaxed by a learned potential and then loosely by DFT, which in a few left the potential's cell as it was.", "The energies of the metals with a U, and of O₂, F₂ and Cl₂, each have a shift that is fitted to measured formation enthalpies.", "In our tests on fluorides of Cr and Co, the method favoured the metal's higher valence by about 0.2 eV per metal atom, which bears on the energy above the hull.", "A label such as F1 counts that element's sites, in the structure's order.", "The formation energy is relative to fcc Ag, V's fitted energy and F₂'s fitted energy.", "In our tests on five chlorides and bromides, the gap in r²SCAN with a U was up to 1.5 eV too narrow. We have tested no fluoride, whose gap may be several eV too narrow.", "r²SCAN+U can choose the wrong magnetic order, or give one to a crystal that really has none.", "A U can give moments to a compound with one d electron that really has none, as it does the metal SrVO₃, and VO₂, whose ions really pair."], "caution": "Some of these results are doubtful; see the notes after them.", "structure": {"cell": {"a": 7.625, "b": 8.066, "c": 7.473, "beta": 118.1}, "sites": [["Ag", "4a", 0, 0, 0], ["V", "4b", 0, 0.5, 0], ["F", "4e", 0, 0.4363, 0.25], ["F", "8f", 0.0462, 0.2913, 0.9612], ["F", "8f", 0.2265, 0.0378, 0.3585]], "relaxed_in": "r²SCAN+U (U = 1 eV on V)", "before_relaxation": {"source": "a guess, made by putting other elements into another crystal's structure, and relaxing or resizing it with learned potentials", "space_group": "C2/c", "cell": {"a": 7.638, "b": 8.218, "c": 7.524, "beta": 119.11}, "sites": [["Ag", "4a", 0, 0, 0], ["V", "4b", 0, 0.5, 0], ["F", "4e", 0, 0.4442, 0.25], ["F", "8f", 0.0185, 0.2896, 0.9543], ["F", "8f", 0.2193, 0.015, 0.3583]]}}, "values": {"formation_energy_eV_per_atom": -2.514, "energy_above_hull_meV_per_atom": 0, "band_gap_eV": 0.8, "gap_is_direct": true, "least_direct_gap_eV": 0.8, "density_g_per_cm3": 4.16, "volume_Å3_per_atom": 14.48, "magnetic_order": "antiferromagnetic", "kind_of_order_is_decided_in_this_method": true, "net_moment_μB_per_formula_unit": 0.0, "dimensions_of_bonding": 3, "is_polar": false, "nearest_neighbours_Å": {"V–F": 1.77, "Ag–F": 2.41}, "neighbours": {"Ag": "6 F (2 at 2.41 and 4 at 2.43 Å) [AgF₆ octahedron, angles 78 to 102°]", "V": "6 F (2 at 1.77, 2 at 1.87 and 2 at 1.94 Å) [VF₆ octahedron]", "F1": "2 V at 1.94 Å (149° apart)", "F2": "1 V at 1.77 Å and 1 Ag at 2.41 Å (V–F–Ag 149°)", "F3": "1 V at 1.87 Å and 2 Ag at 2.43 Å"}, "shortest_distances_of_other_pairs_Å": {"Ag–Ag": 3.74, "V–V": 3.74, "Ag–V": 3.81}, "lowest_mixture_of_other_formulas": [{"formula": "Ag2VF6", "space_group": "P-1", "share_of_atoms": 0.643, "formation_energy_eV_per_atom": -2.243, "structure_is_from": "our own calculations"}, {"formula": "VF4", "space_group": "P2_1/c", "share_of_atoms": 0.357, "formation_energy_eV_per_atom": -2.985}], "energy_above_that_mixture_meV_per_atom": -6}, "notes_on_the_results": {"notes": ["Through its 6 F, Ag shares edges with 2 Ag, and corners with 6 V. Through its 6 F, V shares corners with 6 Ag and 2 V (V–F–V 149°).", "Another structure of this formula, one from OQMD in space group C2/c too, lies 4 meV per atom above the crystal, which counts as a tie, and has nearly the same volume.", "Occupations of the d shells' natural orbitals, out of 1 for each spin, with U = 1 eV on V: V, majority 0.98, 0.32, 0.23, 0.22, 0.21 and minority 0.28, 0.22, 0.18, 0.16, 0.11.", "The electrons with a U may settle in several states, and this is the lowest that a search found in this cell.", "The band gap is direct, at a point near k = (0, 0.53, 0). The conduction bands are as low at the zone-boundary point k = (0.5, 0.5, 0), to within 0.01 eV. Here k is in the reciprocal axes of the conventional cell."]}, "run_times": {"relaxation_and_ground_state": ["The learned potential PET-OMat, first guess at the structure, which DFT may not use (14 atoms): 11 s on 4 vCPUs (AMD EPYC).", "r²SCAN+U single point, 7 runs (14 atoms): from 7 s (30 k-points, spin-polarised, light settings) to 25 s (96 k-points, spin-polarised, light settings) on 4 vCPUs (AMD EPYC), summing to 1.9 min.", "r²SCAN+U single point, 10 runs (spin-polarised): from 12 s (14 atoms, 128 k-points, light settings) to 33 s (28 atoms, 64 k-points, light settings) on 16 vCPUs (AMD EPYC), summing to 3.2 min.", "r²SCAN+U search for the lowest filling of the orbitals, 2 runs (14 atoms, 18 k-points, spin-polarised, light settings): 18 to 94 s each on 4 vCPUs (AMD EPYC).", "r²SCAN+U relaxation (14 atoms, 100 k-points, spin-polarised, 9 steps): 27 s on 16 vCPUs (AMD EPYC).", "r²SCAN+U single point with band energies, 3 runs (14 atoms, 180 k-points, spin-polarised): from 12 s (bands at 15 k-points) to 28 s (bands at 337 k-points) on 16 vCPUs (AMD EPYC), summing to 57 s.", "Together these used 89 vCPU-minutes."]}}